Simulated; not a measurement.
{"formula": "Ag7Au3Al", "space_group": "P3m1", "property": "Mössbauer parameters", "of": {"nucleus": "197Au"}, "method": {"name": "r²SCAN", "program": "dft", "known_error": "Those of linear gold(I) were 11 to 38% too small, and those of square-planar gold(III) up to 1.9 mm/s off, most of all where the measured one is near zero."}, "notes": ["Spin–orbit coupling is left out, which can move the gradients at and beside Au. In our tests it moved some heavy elements' by next to nothing, and Bi's in Bi₂Se₃ by over half.", "Where the asymmetry is near 1, the signs and Vzz's axis say little."], "values": {"sites": {"Au": {"isomer_shift_mm_per_s": null, "quadrupole_splitting_mm_per_s": 1.41, "Vzz_1e21_V_per_m2": 11.5, "asymmetry": 1.0}}}, "structure": {"cell": {"a": 5.74, "c": 6.966}, "sites": [["Ag", "1a", 0, 0, 0], ["Ag", "3d", 0.4993, 0.5007, 0.0081], ["Ag", "3d", 0.8314, 0.1686, 0.3392], ["Au", "3d", 0.1673, 0.8327, 0.6681], ["Al", "1b", "1/3", "2/3", 0.364]], "relaxed_in": "r²SCAN", "starting_structure": "a calculated one from the Alexandria database"}, "ground_state": {"method": "r²SCAN", "program": "dft", "energy_above_hull_meV_per_atom": 98, "magnetic_order": "none"}, "notes_on_the_results": {"notes": ["The parameters are for atoms at rest. Velocities are for the γ ray of 77.3 keV. The splitting has the sign of eQVzz, for the ground level's tabulated quadrupole moment Q of +547 mb (Stone, IAEA, INDC(NDS)-0833, 2021).", "At Au the isomer shift comes out as +1.29 mm/s.", "At Au the asymmetry is so near 1 that the quadrupole splitting and Vzz have no sign.", "By Löwdin's projections in the DFT code, Au's d orbitals hold 9.75 electrons, and dxy + dx²−y² − (dxz + dyz)/2 − dz² is −0.05, with z along the axis of Vzz. These counts move charge from anions to cations, so they compare only between sites with like neighbours, and to about 0.03 electron. A positive imbalance makes Vzz more positive, but uneven p orbitals, which aren't counted, often outweigh it.", "The isomer shift is against a source in Pt, from the density at the nucleus by a straight line that is fitted to the measured shifts of 12 sites. It misses those by nearly a fifth of their range, so the shift isn't given as a value."]}, "run_times": {"this_property": ["r²SCAN single point with electric field gradients (11 atoms, 972 k-points): 2.3 min on 4 vCPUs (Intel Xeon).", "r²SCAN single point with electric field gradients on a coarser k-mesh as a check (11 atoms, 525 k-points): 64 s on 4 vCPUs (Intel Xeon).", "r²SCAN single point (11 atoms, 525 k-points): 54 s on 4 vCPUs (Intel Xeon).", "Together these used 17 vCPU-minutes."]}}